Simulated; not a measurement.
{"fragment": "Al(N(CH3)2)2", "formula": "AlC4H12N2", "face": "RhAl(110)", "about": "Part of a network of reactions for the thermal atomic layer deposition of RhAl on itself. The slab was cut from the crystal at rev-vdW-DF2's lattice (a = 2.990 Å), and is 6.4 Å thick, with its lowest 50% of atoms held and Al and Rh outermost. In rev-vdW-DF2 it had the lowest surface energy of 8 endings of 5 low-index faces that aren't polar, each in its smallest cell, at chemical potentials midway between those of the film's equilibria with its two neighbouring solids. In rev-vdW-DF2's tests of this slab with Cl, CO and an adatom, a finer k-mesh than the energies' moved an energy of adsorption by up to 0.04 eV (2.3%), a wider cell (where the site was the same) by 0.009 eV (0.5%), and more held layers by 0.06 eV (3.7%), where the percentages are of those energies' mean size.", "method": "Plane-wave PAW DFT. rev-vdW-DF2 made the structures and vibrations, from starts that learned potentials proposed, and r²SCAN+rVV10, optB88-vdW and RPBE are single points on those structures. optB88-vdW is close kin to rev-vdW-DF2, so their agreement shows little, and RPBE has no dispersion, so it binds large fragments too weakly. A star marks what is adsorbed. Each fragment is alone in its cell on a clean face, where a film that grows is crowded and rough. Energies are electronic, with no zero-point energy unless they say so. The slab is Al32Rh32, with its lowest 32 atoms held, in a cell of 1.01 nm² by 25 Å, with a dipole correction. Its k-mesh is 2×2 shifted for structures and 3×3 for energies, which are extrapolated from a Gaussian smearing of 0.2 eV. Each energy had a search for lower electronic states. rev-vdW-DF2's also tested for a magnet, and the other methods have spin only where it found one. Free molecules and solids were relaxed in rev-vdW-DF2 too, in cells and meshes of their own, and each method has one cutoff for them and the slab. Atoms count as bonded within 1.22 times the sum of their covalent radii plus 0.1 Å, and hollows of different stacking aren't told apart. Wavenumbers are with the slab held still, so by the reduced mass the stretch of a bond to one of its atoms is too low, by up to about half where that atom is much the lighter.", "search": "The learned potential PET-MAD relaxed 112 starts, which were made by docking it at random sites. It then tried 96 changes to the lowest. Another learned potential relaxed 144 more starts. DFT relaxed 5 of the proposed structures.", "known_errors": ["Against 9 binding energies of H, O and small molecules on Ru, Rh and Ir, derived from measurements, the mean absolute error was 0.33 eV (29% of the mean size) in rev-vdW-DF2, 0.49 (43%) in r²SCAN+rVV10, 0.33 (29%) in optB88-vdW and 0.29 (25%) in RPBE. In rev-vdW-DF2, all of them were too strong. RPBE's error is mostly that of NH₃ and two alkanes, which it binds too weakly or not at all. In rev-vdW-DF2, 7 differences between them of over 0.2 eV (0.61 on average) were 25% off, and 100% had the right sign. So rev-vdW-DF2 missed our pass mark (0.2 eV and 25%, with differences under 50% off and 85% right in sign). Trends between faces are barely tested. No measured case had a halogen, a precursor or a large ligand, or was on Mo or a compound.", "In all 26 whole reactions that were checked against tabulated enthalpies (of metal halides, carbonyls and RuO₄), all four methods put the way from the gaseous precursor to the film too far uphill, by a mean 1.6 to 1.9 eV a molecule (47% to 57% of the mean size). Their spread doesn't show this error, and how it's shared among the steps is unknown.", "A random 75 early fragments were searched again, about three times as hard and from another seed. In rev-vdW-DF2 that found a state over 0.1 eV lower (3% of a mean formation energy) in 6 of them, by at most 0.8 eV. The larger ones among them had had about 50 to 65 starts on PET-MAD, where later ones have 112."], "formation_energy_eV": {"reaction": "Al(solid) + 4 CH4(g) + 2 NH3(g) → Al(N(CH3)2)2* + 5 H2(g)", "rev-vdW-DF2": 0.88, "r²SCAN+rVV10": 1.25, "optB88-vdW": 0.57, "RPBE": 3.12, "range": "2.55 eV, 175% of their mean size (0.68 eV without RPBE)", "signs": "agree"}, "in_rev-vdW-DF2": {"bonded": "Al to 2 Al and 2 Rh; N to 1 Al (×2)", "bonds_to_the_slab_Å": {"Al1–Rh(s)": [2.47, 2.47], "Al1–Al(s)": [2.66, 2.66], "N6–Al(s)": [2.2], "N15–Al(s)": [2.2]}, "own_bonds_Å": {"Al1–N6": 1.91, "C2–N6": 1.48, "N6–C7": 1.47, "Al1–N15": 1.91, "C11–N15": 1.48, "N15–C16": 1.47}, "bader_charge_e": 0.34, "bader_charges_e": {"Al1": 2.11, "C2": 0.3, "N6": -1.48, "C7": 0.3, "C11": 0.3, "N15": -1.48, "C16": 0.3}, "work_function_eV": {"clean": 5.05, "with_it": 3.83}, "d_band_centre_of_the_bonded_atoms_when_clean_eV": -1.61, "largest_move_of_a_slab_atom_Å": 0.37, "wavenumbers_cm-1": "71 81 93 105 116 141 171 191 196 239 241 251 260 261 281 327 379 400 402 510 583 896 896 1022 1022 1077 1078 1102 1102 1132 1133 1208 1211 1379 1380 1404 1407 1421 1422 1431 1433 1438 1440 1446 1448 2886 2887 2887 2890 2938 2940 2943 2944 2977 2978 2980 2981", "poses_and_their_eV_above_it_on_the_structures_mesh": [["Al to 2 Al and 2 Rh; N to 1 Al (×2)", 0.0], ["Al to 2 Al and 2 Rh; N to 1 Al", 0.08]], "structure_Å": "Al1 0.00 0.00 1.80; C2 -2.56 0.32 3.19; H3 -3.50 0.90 3.10; H4 -2.33 0.18 4.26; H5 -2.73 -0.67 2.73; N6 -1.45 1.02 2.50; C7 -1.18 2.29 3.19; H8 -0.97 2.12 4.26; H9 -0.31 2.79 2.74; H10 -2.05 2.97 3.11; C11 2.56 -0.32 3.19; H12 2.33 -0.18 4.26; H13 3.50 -0.90 3.10; H14 2.73 0.66 2.73; N15 1.45 -1.02 2.50; C16 1.18 -2.29 3.19; H17 0.31 -2.79 2.74; H18 2.05 -2.97 3.11; H19 0.97 -2.12 4.26; Al(s) 1.82 -1.28 0.35; Al(s) -1.82 1.28 0.35; Rh(s) 0.85 1.21 -0.18; Rh(s) -0.85 -1.21 -0.18"}, "run_times": ["a search for a fragment's poses with the learned potential PET-MAD (83 atoms): 657 s on 16 vCPUs (Intel Xeon).", "relaxations with a learned potential, and not DFT (83 atoms): 18 s on one shared H100.", "rev-vdW-DF2 relaxation of a slab, 6 runs (64 to 83 atoms): 21 to 503 s each on 16 vCPUs (AMD EPYC, Intel Xeon).", "rev-vdW-DF2 single point on a slab, with a search for lower electronic states, 4 runs (64 to 83 atoms): 12 to 463 s each on 16 vCPUs (AMD EPYC, Intel Xeon).", "r²SCAN+rVV10 single point on a slab, with a search for lower electronic states, 2 runs (64 to 83 atoms): 72 to 178 s each on 16 vCPUs (AMD EPYC, Intel Xeon).", "optB88-vdW single point on a slab, with a search for lower electronic states, 2 runs (64 to 83 atoms): 21 to 39 s each on 16 vCPUs (AMD EPYC).", "RPBE single point on a slab, with a search for lower electronic states, 2 runs (64 to 83 atoms): 18 to 35 s each on 16 vCPUs (AMD EPYC, Intel Xeon).", "rev-vdW-DF2 force constants of an adsorbate by finite differences in the DFT code, 4 runs (83 atoms): 241 to 631 s each on 16 vCPUs (AMD EPYC, Intel Xeon)."]}